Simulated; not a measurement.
{"formula": "BaIn3Ga", "space_group": "I4mm", "property": "Bader charges", "method": {"name": "r²SCAN, with Bader's analysis of the density", "program": "our DFT code", "known_error": "In our tests on over 100 crystals, our DFT code's and VASP's mean charges of an element differed by 0.01 e in the median, and by about 0.3 e at most, in perchlorates, where our DFT code's match a calculation with all the electrons."}, "notes": ["Sites are numbered by element in the order of the structure's list, and are given only where an element's atoms differ by 0.05 e or more.", "A Bader charge is not an oxidation state: in a salt it's usually smaller, and in an alloy it also counts how the atoms share the space.", "Our own script averages the atoms' charges, and gives any maximum of the density on a bond between two like atoms of a non-metal or metalloid to those atoms.", "Electrons between the atoms, as in an electride, count as an atom's unless the density has a maximum there."], "values": {"mean_charges_e": {"Ba": 1.25, "In": -0.26, "Ga": -0.46}, "charges_of_unlike_sites_e": {"In1": -0.4, "In2": -0.19}, "mean_basin_volumes_Å3": {"Ba": 29.2, "In": 28.8, "Ga": 24.9}}, "structure": {"cell": {"a": 4.898, "c": 11.709}, "sites": [["Ba", "2a", 0, 0, 0], ["In", "2a", 0, 0, 0.3865], ["In", "4b", 0, 0.5, 0.2424], ["Ga", "2a", 0, 0, 0.6168]], "relaxed_in": "r²SCAN", "starting_structure": "a calculated one from the Alexandria database"}, "ground_state": {"method": "r²SCAN", "program": "our DFT code", "energy_above_hull_meV_per_atom": 8, "magnetic_order": "none"}, "run_times": {"this_property": ["Our DFT code, r²SCAN single point with Bader charges (5 atoms, 600 k-points): 39 s on 4 vCPUs (Intel Xeon)."]}}